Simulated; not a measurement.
{"formula": "Cu3Al", "space_group": "Pm-3m", "property": "core-level shift in X-ray photoemission", "of": {"line": "Al 2p", "reference": "aluminium, in space group 225"}, "method": {"name": "r²SCAN without spin–orbit coupling, with a core electron lifted to the Fermi level on one atom in a supercell of 64 atoms, and the valence electrons relaxed (ΔSCF). Our own script subtracts the reference crystal's result", "program": "VASP 6.6.1", "known_error": "In our tests on 43 lines of metals it missed the measured shifts by 0.3 eV on average, and Pd's and Pt's in intermetallics were about 0.6 too high."}, "notes": ["A positive shift is a higher binding energy than the reference's. The initial-state part is from the level's depth in the ground state, and the screening part is positive where the hole is screened less well than in the reference. Satellites, vibrations and surfaces are left out.", "The level's depth is from the crystal's own cell, and the screening part from two runs of the supercell with the same settings, with the hole and without. There the hole's atom is a species of its own, and the others may have softer PAW files.", "The reference was calculated at its measured structure."], "values": {"binding_energy_from_the_fermi_level_eV": 72.51, "binding_energy_shift_eV": -0.19, "initial_state_part_eV": -0.39, "screening_part_eV": 0.2, "counted_from": "the Fermi level", "reference_counted_from": "the Fermi level"}, "structure": {"cell": {"a": 3.642}, "sites": [["Cu", "3c", 0, 0.5, 0.5], ["Al", "1a", 0, 0, 0]], "relaxed_in": "r²SCAN", "starting_structure": "an ordered model of a disordered alloy, made by putting other elements into a structure from the Materials Project or the Crystallography Open Database and relaxing it with the learned potential PET-OMat"}, "ground_state": {"method": "r²SCAN", "program": "our DFT code", "energy_above_hull_meV_per_atom": 11, "magnetic_order": "none"}, "notes_on_the_results": {"notes": ["The remaining notes are on the crystal's structure and ground state.", "The crystal lies 11 meV per atom above another structure of this formula, one from the Materials Project in space group Pmmn."]}, "run_times": {"this_property": ["VASP, r²SCAN ground state with its core levels, 2 runs: 12 s (1 atom, 23×23×23 k-mesh) and 28 s (4 atoms, 4,394 k-points) on 16 vCPUs (AMD EPYC).", "VASP, r²SCAN ΔSCF core-level binding energy from a ground state and a core-hole run, 2 runs: 77 s (27 atoms, 4×4×4 k-mesh) and 5.5 min (64 atoms, 3×3×3 k-mesh) on 16 vCPUs.", "Together these used 2.0 vCPU-hours.", "Its runs, timed or not, include those on its reference."]}}